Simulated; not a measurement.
{"formula": "Ni3Pt", "space_group": "P6_3/mmc", "property": "plasma frequency and Fermi velocity", "method": {"name": "r²SCAN", "program": "The DFT code and BoltzTraP2 26.3.1", "known_error": "In our tests on 28 metals, its plasma frequencies missed the measured ones by 13% in the median and were mostly too high, most of all in the magnets Fe and FeSn, at 1.7 and 2.6 times the measured."}, "notes": ["BoltzTraP2 interpolated the bands from 444 irreducible k-points. The sums over the Fermi surface are at 300 K, without spin–orbit coupling. The plasma frequency is Drude's, unscreened. All electrons are taken to have one mean free path λ, which isn't calculated. Correlations that make electrons heavier are left out.", "These are the figures of the magnetic order that is given, and can change much with that order.", "The remaining notes are on the crystal's structure and ground state.", "r²SCAN can give a metal moments that are too large, or that the real one lacks, and can choose the wrong order."], "structure": {"cell": {"a": 5.144, "c": 4.168}, "sites": [["Ni", "6h", 0.837, 0.674, 0.25], ["Pt", "2c", "1/3", "2/3", 0.25]], "relaxed_in": "r²SCAN", "starting_structure": "a calculated one from the Alexandria database"}, "values": {"plasma_frequency_eV": 5.67, "rms_fermi_velocity_1e5_m_per_s": 4.17, "resistivity_times_mean_free_path_1e-16_ohm_m2": 8.69, "lowest_plasma_frequency_eV": 5.66, "highest_plasma_frequency_eV": 5.67, "resistivity_times_mean_free_path_along_best_axis_1e-16_ohm_m2": 8.62, "resistivity_times_mean_free_path_along_worst_axis_1e-16_ohm_m2": 8.72, "spin_polarisation_of_current_percent": 52}, "ground_state": {"method": "r²SCAN", "program": "dft", "energy_above_hull_meV_per_atom": 33, "magnetic_order": "ferromagnetic"}, "notes_on_the_results": {"notes": ["The plasma frequency is 5.67 eV in the ab plane and 5.66 along c, with a root mean square of 5.67.", "The resistivity times λ is 8.72 × 10⁻¹⁶ Ω m² in the ab plane and 8.62 along c, with a harmonic mean of 8.69.", "The mean plasma frequency is 4.95 eV for the majority spin and 2.77 eV for the minority spin, which add in squares. In these sums the two spins have 0.14 and 0.70 states per eV and atom, with root-mean-square velocities of 8.78 and 2.24 × 10⁵ m/s. With one relaxation time, the current's spin polarisation is 52%, in favour of the majority spin.", "The remaining notes are on the crystal's structure and ground state.", "The crystal lies 33 meV per atom above another structure of this formula, one from the Materials Project in space group Pm-3m."]}, "run_times": {"this_property": ["r²SCAN single point with band energies, 5 runs (8 atoms, 1,200 k-points, spin-polarised): from 14 s (bands at 72 k-points) to 23 s (bands at 320 k-points) on 16 vCPUs (AMD EPYC), summing to 96 s.", "BoltzTraP2, band interpolation and Boltzmann transport, 3 runs (8 atoms, 19 bands): from 29 s (189 irreducible k-points) to 38 s (72 irreducible k-points) on 4 vCPUs (AMD EPYC), summing to 96 s.", "Together these used 32 vCPU-minutes."]}}